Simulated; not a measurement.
{"formula": "Li2Mn2As2H", "space_group": "I4/mmm", "property": "electric field gradients and quadrupole couplings", "method": {"name": "r²SCAN", "program": "dft", "known_error": "In our tests on 74 crystals, none a known magnet or with a U, 83 quadrupole couplings lay typically 10% from the measured ones, but small ones can be far off, and in four salts with nearly degenerate d orbitals Fe's Mössbauer splittings were mostly 1.6 to 3 times too large."}, "notes": ["The gradients are for atoms at rest. Vzz is the tensor's principal value of largest size. A coupling is the size of eQVzz/h, for the isotope's tabulated quadrupole moment Q (Stone, IAEA, INDC(NDS)-0833, 2021).", "The gradients are those of the magnetic state, whose order, uneven filling of the orbitals or slight distortion can give a site a gradient or an asymmetry that the structure's symmetry forbids. Where it makes a site's atoms differ, the largest is given. An NQR line leaves out the hyperfine field of that order, which would split it.", "Our tests had no ²H.", "The remaining notes are on the crystal's structure and ground state.", "r²SCAN can give a metal moments that are too large, or that the real one lacks, and can choose the wrong order."], "caution": "Some of these results are doubtful; see the notes after them.", "values": {"sites": {"Li": {"Vzz_1e21_V_per_m2": -0.04, "asymmetry": 0.0, "isotope": "7Li", "quadrupole_coupling_size_MHz": 0.039, "highest_NQR_line_MHz": 0.02}, "Mn": {"Vzz_1e21_V_per_m2": -3.47, "asymmetry": 0.13, "isotope": "55Mn", "quadrupole_coupling_size_MHz": 27.7, "highest_NQR_line_MHz": 8.29}, "As": {"Vzz_1e21_V_per_m2": -5.95, "asymmetry": 0.0, "Vzz_axis": "along c (towards a neighbouring Li)", "isotope": "75As", "quadrupole_coupling_size_MHz": 44.7, "highest_NQR_line_MHz": 22.4}, "H": {"Vzz_1e21_V_per_m2": -0.4, "asymmetry": 0.0, "isotope": "2H", "quadrupole_coupling_size_MHz": 0.028, "highest_NQR_line_MHz": 0.021}}}, "structure": {"cell": {"a": 3.897, "c": 13.417}, "sites": [["Li", "4e", 0, 0, 0.1754], ["Mn", "4c", 0, 0.5, 0], ["As", "4e", 0, 0, 0.3732], ["H", "2a", 0, 0, 0]], "relaxed_in": "r²SCAN", "starting_structure": "a calculated one from the Alexandria database"}, "ground_state": {"method": "r²SCAN", "program": "dft", "energy_above_hull_meV_per_atom": 62, "magnetic_order": "antiferromagnetic"}, "notes_on_the_results": {"notes": ["By Löwdin's projections, As's p orbital along the axis of Vzz holds 1.49 electrons, and the two across it 1.43 each on average. These counts move charge from anions to cations, so they compare only between sites with like neighbours, and to about 0.03 electron. In our tests an imbalance of under 0.2 electron followed the gradient poorly.", "At Li, Mn and H, a coarser mesh of k-points may change the gradient by up to a quarter, or by 0.04 × 10²¹ V/m² where it is small."]}, "run_times": {"this_property": ["r²SCAN single point with electric field gradients, 2 runs (7 atoms, spin-polarised): 44 s (1,944 k-points) and 49 s (3,888 k-points) on 16 vCPUs (Intel Xeon).", "r²SCAN single point (7 atoms, 1,024 k-points, spin-polarised): 15 s on 16 vCPUs (AMD EPYC).", "Together these used 29 vCPU-minutes."]}}